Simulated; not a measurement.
{"series": "Responses to fields and strains: ZrO2 with n C on anion sites and n anion vacancies, in a cell of 32 formula units, stress-free", "what_changes": "the number n", "about": "These values are gathered from the members' own records, and the series may have further members that aren't given here. A pair of members is compared in the methods that have both. The methods disagree on it if two put it in opposite orders, each by more than any stated margin, and it's otherwise too close to tell if one is within that margin. Signs are counted likewise. A percentage is null where the mean size is within the margin. Agreement between methods doesn't show that they're right.", "quantities": [{"quantity": "the polar phase's mean static permittivity", "methods_and_checks": ["DFT, for one domain at 0 K, from structures that the learned potential PET-MAD proposed. Each functional has its own relaxations. Against measurements, the static permittivity of stress-free cells in r²SCAN+rVV10 had errors of −31 to +145% (8 values) in HfO2 and its alloys and −11 to +27% (6 values) in ZrO2 and its alloys."], "members": [{"member": "n = 0 (Zr32O64)", "r²SCAN+rVV10": 25.0, "r²SCAN": 25.8, "PBEsol": 26.4, "LDA": 24.5, "HSE06": 24.8}, {"member": "n = 1 (Zr32CO62)", "r²SCAN+rVV10": 27.3, "r²SCAN": 28.1, "PBEsol": 28.7, "LDA": 27.3, "HSE06": 26.8}, {"member": "n = 2 (Zr32C2O60)", "r²SCAN+rVV10": 27.0, "r²SCAN": 27.5, "PBEsol": 28.2, "LDA": 27.1, "HSE06": 26.4}], "agreement": {"margin": 0.3, "all methods": {"on_each_member's_sign": {"agree": 3, "disagree": 0}, "on_each_pair's_order": {"agree": 2, "disagree": 0, "too_close_to_tell": 1}}, "r²SCAN against r²SCAN+rVV10": {"on_each_member's_sign": {"agree": 3, "disagree": 0}, "on_each_pair's_order": {"agree": 2, "disagree": 0, "too_close_to_tell": 1}, "mean_difference": 0.7, "mean_absolute_difference_as_percent_of_the_mean_size": 2.6, "mean_absolute_difference_in_changes_between_members_as_percent_of_their_mean_size": 13.0}, "PBEsol against r²SCAN+rVV10": {"on_each_member's_sign": {"agree": 3, "disagree": 0}, "on_each_pair's_order": {"agree": 2, "disagree": 0, "too_close_to_tell": 1}, "mean_difference": 1.33, "mean_absolute_difference_as_percent_of_the_mean_size": 5.0, "mean_absolute_difference_in_changes_between_members_as_percent_of_their_mean_size": 8.7}, "LDA against r²SCAN+rVV10": {"on_each_member's_sign": {"agree": 3, "disagree": 0}, "on_each_pair's_order": {"agree": 2, "disagree": 0, "too_close_to_tell": 1}, "mean_difference": -0.133, "mean_absolute_difference_as_percent_of_the_mean_size": 0.8, "mean_absolute_difference_in_changes_between_members_as_percent_of_their_mean_size": 26.1}, "HSE06 against r²SCAN+rVV10": {"on_each_member's_sign": {"agree": 3, "disagree": 0}, "on_each_pair's_order": {"agree": 2, "disagree": 0, "too_close_to_tell": 1}, "mean_difference": -0.433, "mean_absolute_difference_as_percent_of_the_mean_size": 1.6, "mean_absolute_difference_in_changes_between_members_as_percent_of_their_mean_size": 17.4}}}, {"quantity": "the polar phase's e33, in C/m²", "methods_and_checks": ["DFT, for one domain at 0 K, from structures that the learned potential PET-MAD proposed. Each functional has its own relaxations. Signs are for an axis along the polarisation, as counted from the fluorite structure. This quantity wasn't checked against measurements in HfO2 or ZrO2."], "members": [{"member": "n = 0 (Zr32O64)", "r²SCAN+rVV10": -1.66, "r²SCAN": -1.48, "PBEsol": -1.56, "LDA": -1.78, "HSE06": -1.41}, {"member": "n = 1 (Zr32CO62)", "r²SCAN+rVV10": -1.2, "r²SCAN": -1.02, "PBEsol": -1.13, "LDA": -1.33, "HSE06": -0.93}, {"member": "n = 2 (Zr32C2O60)", "r²SCAN": -0.69, "PBEsol": -0.78, "LDA": -0.88, "HSE06": -0.64}]}, {"quantity": "the polar phase's d33 with its plane clamped, in pm/V", "methods_and_checks": ["DFT, for one domain at 0 K, from structures that the learned potential PET-MAD proposed. Each functional has its own relaxations. Signs are for an axis along the polarisation, as counted from the fluorite structure. This quantity wasn't checked against measurements in HfO2 or ZrO2."], "members": [{"member": "n = 0 (Zr32O64)", "r²SCAN+rVV10": -4.43, "r²SCAN": -3.9, "PBEsol": -4.29, "LDA": -4.76, "HSE06": -3.56}, {"member": "n = 1 (Zr32CO62)", "r²SCAN+rVV10": -3.0, "r²SCAN": -2.56, "PBEsol": -2.93, "LDA": -3.32, "HSE06": -2.27}, {"member": "n = 2 (Zr32C2O60)", "r²SCAN": -1.71, "PBEsol": -2.01, "LDA": -2.1, "HSE06": -1.52}]}, {"quantity": "the tetragonal phase's mean static permittivity", "methods_and_checks": ["DFT, for one domain at 0 K, from structures that the learned potential PET-MAD proposed. Each functional has its own relaxations. Against measurements, the static permittivity of stress-free cells in r²SCAN+rVV10 had errors of −31 to +145% (8 values) in HfO2 and its alloys and −11 to +27% (6 values) in ZrO2 and its alloys."], "members": [{"member": "n = 0 (Zr32O64)", "r²SCAN+rVV10": 48.7, "r²SCAN": 56.8, "PBEsol": 51.5, "LDA": 40.2, "HSE06": 52.3}, {"member": "n = 1 (Zr32CO62)", "r²SCAN+rVV10": 45.0, "r²SCAN": 51.9, "PBEsol": 48.1, "LDA": 38.7, "HSE06": 48.7}, {"member": "n = 2 (Zr32C2O60)", "r²SCAN+rVV10": 40.9, "r²SCAN": 45.7, "PBEsol": 44.2, "LDA": 37.1, "HSE06": 43.3}], "agreement": {"margin": 0.4, "all methods": {"on_each_member's_sign": {"agree": 3, "disagree": 0}, "on_each_pair's_order": {"agree": 3, "disagree": 0}}, "r²SCAN against r²SCAN+rVV10": {"on_each_member's_sign": {"agree": 3, "disagree": 0}, "on_each_pair's_order": {"agree": 3, "disagree": 0}, "mean_difference": 6.6, "mean_absolute_difference_as_percent_of_the_mean_size": 14.7, "mean_absolute_difference_in_changes_between_members_as_percent_of_their_mean_size": 42.3}, "PBEsol against r²SCAN+rVV10": {"on_each_member's_sign": {"agree": 3, "disagree": 0}, "on_each_pair's_order": {"agree": 3, "disagree": 0}, "mean_difference": 3.07, "mean_absolute_difference_as_percent_of_the_mean_size": 6.8, "mean_absolute_difference_in_changes_between_members_as_percent_of_their_mean_size": 6.4}, "LDA against r²SCAN+rVV10": {"on_each_member's_sign": {"agree": 3, "disagree": 0}, "on_each_pair's_order": {"agree": 3, "disagree": 0}, "mean_difference": -6.2, "mean_absolute_difference_as_percent_of_the_mean_size": 13.8, "mean_absolute_difference_in_changes_between_members_as_percent_of_their_mean_size": 60.3}, "HSE06 against r²SCAN+rVV10": {"on_each_member's_sign": {"agree": 3, "disagree": 0}, "on_each_pair's_order": {"agree": 3, "disagree": 0}, "mean_difference": 3.23, "mean_absolute_difference_as_percent_of_the_mean_size": 7.2, "mean_absolute_difference_in_changes_between_members_as_percent_of_their_mean_size": 16.7}}}, {"quantity": "the monoclinic phase's mean static permittivity", "methods_and_checks": ["DFT, for one domain at 0 K, from structures that the learned potential PET-MAD proposed. Each functional has its own relaxations. Against measurements, the static permittivity of stress-free cells in r²SCAN+rVV10 had errors of −31 to +145% (8 values) in HfO2 and its alloys and −11 to +27% (6 values) in ZrO2 and its alloys."], "members": [{"member": "n = 0 (Zr32O64)", "r²SCAN+rVV10": 19.8, "r²SCAN": 20.1, "PBEsol": 20.6, "LDA": 19.5, "HSE06": 19.2}, {"member": "n = 1 (Zr32CO62)", "r²SCAN+rVV10": 19.7, "r²SCAN": 20.1, "PBEsol": 20.6, "LDA": 19.4, "HSE06": 19.3}, {"member": "n = 2 (Zr32C2O60)", "r²SCAN+rVV10": 19.7, "r²SCAN": 20.1, "PBEsol": 20.6, "LDA": 19.4, "HSE06": 19.3}], "agreement": {"margin": 0.2, "all methods": {"on_each_member's_sign": {"agree": 3, "disagree": 0}, "on_each_pair's_order": {"agree": 0, "disagree": 0, "too_close_to_tell": 3}}, "r²SCAN against r²SCAN+rVV10": {"on_each_member's_sign": {"agree": 3, "disagree": 0}, "on_each_pair's_order": {"agree": 0, "disagree": 0, "too_close_to_tell": 3}, "mean_difference": 0.367, "mean_absolute_difference_as_percent_of_the_mean_size": 1.9, "mean_absolute_difference_in_changes_between_members_as_percent_of_their_mean_size": null}, "PBEsol against r²SCAN+rVV10": {"on_each_member's_sign": {"agree": 3, "disagree": 0}, "on_each_pair's_order": {"agree": 0, "disagree": 0, "too_close_to_tell": 3}, "mean_difference": 0.867, "mean_absolute_difference_as_percent_of_the_mean_size": 4.4, "mean_absolute_difference_in_changes_between_members_as_percent_of_their_mean_size": null}, "LDA against r²SCAN+rVV10": {"on_each_member's_sign": {"agree": 3, "disagree": 0}, "on_each_pair's_order": {"agree": 0, "disagree": 0, "too_close_to_tell": 3}, "mean_difference": -0.3, "mean_absolute_difference_as_percent_of_the_mean_size": 1.5, "mean_absolute_difference_in_changes_between_members_as_percent_of_their_mean_size": null}, "HSE06 against r²SCAN+rVV10": {"on_each_member's_sign": {"agree": 3, "disagree": 0}, "on_each_pair's_order": {"agree": 0, "disagree": 0, "too_close_to_tell": 3}, "mean_difference": -0.467, "mean_absolute_difference_as_percent_of_the_mean_size": 2.4, "mean_absolute_difference_in_changes_between_members_as_percent_of_their_mean_size": null}}}]}